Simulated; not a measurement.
{"formula": "MgCoRhAl", "space_group": "F-43m", "property": "plasma frequency and Fermi velocity", "method": {"name": "r²SCAN", "program": "The DFT code and BoltzTraP2 26.3.1", "known_error": "In our tests on 28 metals, its plasma frequencies missed the measured ones by 13% in the median and were mostly too high, most of all in the magnets Fe and FeSn, at 1.7 and 2.6 times the measured."}, "notes": ["BoltzTraP2 interpolated the bands from 213 irreducible k-points. The sums over the Fermi surface are at 300 K, without spin–orbit coupling, averaged over magnetic domains. The plasma frequency is Drude's, unscreened. All electrons are taken to have one mean free path λ, which isn't calculated. Correlations that make electrons heavier are left out.", "These are the figures of the magnetic order that is given, and can change much with that order.", "The remaining notes are on the crystal's structure and ground state.", "r²SCAN puts the magnetic metals Cr, Fe and Co too low in energy beside many of their compounds, so one that has been made can seem unstable, most of all where that element is among its competing phases.", "r²SCAN can give a metal moments that are too large, or that the real one lacks, and can choose the wrong order."], "values": {"plasma_frequency_eV": 4.67, "rms_fermi_velocity_1e5_m_per_s": 6.47, "resistivity_times_mean_free_path_1e-16_ohm_m2": 14.8}, "structure": {"cell": {"a": 5.981}, "sites": [["Mg", "4a", 0, 0, 0], ["Co", "4c", 0.25, 0.25, 0.25], ["Rh", "4d", 0.75, 0.75, 0.75], ["Al", "4b", 0.5, 0.5, 0.5]], "relaxed_in": "r²SCAN", "starting_structure": "a calculated one from the Open Quantum Materials Database"}, "ground_state": {"method": "r²SCAN", "program": "dft", "energy_above_hull_meV_per_atom": 106, "magnetic_order": "antiferromagnetic"}, "notes_on_the_results": {"notes": ["On their own k-mesh, these sums have 0.27 states per eV and atom at the Fermi level."]}, "run_times": {"this_property": ["r²SCAN single point with band energies, 3 runs (8 atoms, 864 k-points, spin-polarised): from 13 s (bands at 98 k-points) to 27 s (bands at 320 k-points) on 16 vCPUs, summing to 59 s.", "BoltzTraP2, band interpolation and Boltzmann transport, 2 runs (8 atoms, 10 bands): 11 s (98 irreducible k-points) and 11 s (213 irreducible k-points) on 4 vCPUs (AMD EPYC).", "Together these used 17 vCPU-minutes."]}}